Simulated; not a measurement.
{"formula": "Hg0.629Zn0.371Se", "space_group": "F-43m", "property": "random alloy", "of": {"alloy": "Hg1-xZnxSe", "x": 0.371}, "method": {"name": "r²SCAN+rVV10 on a special quasirandom cell of 70 atoms, at 0 K and without the entropy of mixing; the gap is HSE06's without spin–orbit coupling, self-consistent on one k-point, plus what a dense mesh adds in the end members, and with degenerate band edges averaged", "program": "The DFT code, and icet 4.0 for the arrangement", "known_error": "In our tests on 14 alloys of tetrahedral semiconductors, the gap (with spin–orbit coupling, where that was calculated) was on average 0.2 eV narrower than the measured one (mostly at low temperature); outside the nitrides the bowing was on average 0.1 eV off, and usually too small; and six alloys' interaction parameters lay on average 0.03 eV from those fitted to phase diagrams, usually above."}, "notes": ["HgSe's gap counts as negative, since its bands are inverted.", "The distances are means over each shared site's 4 nearest atoms.", "The formation energy is relative to solid Hg, hcp Zn and trigonal Se."], "structure": {"cell": {"a": 5.947}, "sites": [[{"Hg": 0.629, "Zn": 0.371}, "4a", 0, 0, 0], ["Se", "4c", 0.25, 0.25, 0.25]], "relaxed_in": "r²SCAN+rVV10", "starting_structure": "one between the relaxed HgSe and ZnSe, both begun in the structure of HgSe, which is a measured one from the Crystallography Open Database"}, "values": {"band_gap_eV": 0.66, "band_gap_with_spin_orbit_eV": 0.57, "gap_type": "direct", "valence_top_at": "Γ", "conduction_bottom_at": "Γ", "bowing_at_this_x_eV": 0.53, "end_members_gaps_in_this_structure_eV": {"HgSe": -0.22, "ZnSe": 2.48}, "mixing_energy_meV_per_atom": 11.3, "interaction_parameter_eV_per_shared_site": 0.097, "formation_energy_eV_per_atom": -0.44, "density_g_per_cm3": 7.24, "volume_Å3_per_atom": 26.29, "volume_above_vegards_law_percent": -0.5, "mean_nearest_neighbour_distances_Å": {"Hg–Se": 2.65, "Zn–Se": 2.46}}, "ground_state": {"method": "r²SCAN+rVV10", "program": "dft", "energy_above_hull_meV_per_atom": 27}, "notes_on_the_results": {"notes": ["The gap with spin–orbit coupling is HSE06's, less the 0.09 eV that the coupling takes from r²SCAN+rVV10's gap in this cell.", "Among measured and predicted phases the hull is of HgSe (P3_221) and ZnSe (F-43m), and lies 16 meV per atom below the end members in this structure, from which the mixing energy is taken.", "The structure is the supercell's average, in HgSe's symmetry, and the atoms lie up to 0.38 Å from its sites. A learned potential took the relaxation's first steps, and DFT finished it.", "The HgSe on the hull lies 24 meV per atom below its usual form, which is in space group F-43m (COD 9000047)."]}, "run_times": {"this_property": ["The learned potential PET-MAD, first guess at the structure, which DFT may not use, 2 runs (2 atoms): 10 to 12 s each on 4 vCPUs.", "r²SCAN+rVV10 single point, 4 runs (2 atoms): from 5 s (6×6×6 k-mesh, spin-polarised) to 7 s (1,024 k-points, spin-polarised, light settings) on 4 vCPUs (AMD EPYC), summing to 22 s.", "r²SCAN+rVV10 relaxation, 2 runs (2 atoms): 11 s (12×12×12 k-mesh, 5 steps) and 12 s (15×15×15 k-mesh, 3 steps) on 4 vCPUs (AMD EPYC).", "r²SCAN+rVV10 single point with band energies, 3 runs (2 atoms, 9×9×9 k-mesh): from 5 s (bands at 2 k-points) to 9 s (bands at 413 k-points) on 4 vCPUs (AMD EPYC), summing to 21 s.", "r²SCAN+rVV10 single point with density of states (2 atoms, 13×13×13 k-mesh): 7 s on 4 vCPUs (AMD EPYC).", "r²SCAN+rVV10+SOC single point with density of states (2 atoms, 13×13×13 k-mesh): 27 s on 4 vCPUs (AMD EPYC).", "r²SCAN+rVV10+SOC single point with band energies (2 atoms, 13×13×13 k-mesh, bands at 7 k-points): 14 s on 4 vCPUs (AMD EPYC).", "r²SCAN+rVV10 single point, 4 runs (2 atoms): from 7 s (6×6×6 k-mesh, spin-polarised) to 13 s (280 k-points) on 4 vCPUs (Intel Xeon), summing to 36 s.", "r²SCAN+rVV10 relaxation (2 atoms, 6×6×6 k-mesh, 5 steps): 8 s on 4 vCPUs (Intel Xeon).", "r²SCAN+rVV10 relaxation (70 atoms, 2×2×2 k-mesh, 5 steps): 3.0 min on 16 vCPUs (Intel Xeon).", "r²SCAN+rVV10 single point with band energies, 4 runs (2 atoms): from 3 s (6×6×6 k-mesh, bands at 68 k-points) to 4 s (6×6×6 k-mesh, bands at 2 k-points) on 4 vCPUs, summing to 13 s.", "r²SCAN+rVV10 single point with band energies (70 atoms, 1 k-point, bands at 1 k-point): 22 s on 16 vCPUs (Intel Xeon).", "The learned potential PET-MAD, relaxations of the shaken end members, with the choice of their supercell (70 atoms): 52 s on 4 vCPUs (AMD EPYC).", "HSE06 single point with band energies, 4 runs (2 atoms, bands at 1 k-point): from 5 s to 10 s (both of those: 6×6×6 k-mesh) on 16 vCPUs (Intel Xeon), summing to 27 s.", "icet and the learned potential PET-MAD, search for a special quasirandom structure, and its relaxation to start DFT from (70 atoms): 35 s on 4 vCPUs (Intel Xeon).", "r²SCAN+rVV10+SOC single point with band energies, 2 runs (2 atoms, 35 k-points, bands at 1 k-point): 4 to 10 s each on 4 vCPUs.", "r²SCAN+rVV10+SOC single point with band energies (70 atoms, 1 k-point, bands at 1 k-point): 2.1 min on 16 vCPUs (Intel Xeon).", "HSE06 single point with unfolded bands (70 atoms, 1 k-point, bands at 1 k-point): 13 min on 32 vCPUs (Intel Xeon).", "Together these used 8.6 vCPU-hours.", "Of these, the runs added for a random alloy's supercell (methods run: a learned potential, r²SCAN+rVV10, HSE06, r²SCAN+rVV10+SOC) used 8.6 vCPU-hours.", "A calculation may also rest on runs that weren't added for it.", "Its runs, timed or not, include those on its pure end members."]}}